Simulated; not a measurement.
{"formula": "Sr2Pd6SiB", "space_group": "R-3m", "property": "plasma frequency and Fermi velocity", "method": {"name": "r²SCAN", "program": "The DFT code and BoltzTraP2 26.3.1", "known_error": "In our tests on 28 metals, its plasma frequencies missed the measured ones by 13% in the median and were mostly too high, most of all in the magnets Fe and FeSn, at 1.7 and 2.6 times the measured."}, "notes": ["BoltzTraP2 interpolated the bands from 1024 irreducible k-points. The sums over the Fermi surface are at 300 K, without spin–orbit coupling. The plasma frequency is Drude's, unscreened. All electrons are taken to have one mean free path λ, which isn't calculated. Correlations that make electrons heavier are left out."], "structure": {"cell": {"a": 5.916, "c": 17.907}, "sites": [["Sr", "6c", 0, 0, 0.2789], ["Pd", "18h", 0.1559, 0.8441, 0.1058], ["Si", "3a", 0, 0, 0], ["B", "3b", 0, 0, 0.5]], "relaxed_in": "r²SCAN", "starting_structure": "a calculated one from the Alexandria database"}, "values": {"plasma_frequency_eV": 3.33, "rms_fermi_velocity_1e5_m_per_s": 4.54, "resistivity_times_mean_free_path_1e-16_ohm_m2": 22.4, "lowest_plasma_frequency_eV": 3.16, "highest_plasma_frequency_eV": 3.65, "resistivity_times_mean_free_path_along_best_axis_1e-16_ohm_m2": 19.8, "resistivity_times_mean_free_path_along_worst_axis_1e-16_ohm_m2": 24.1}, "ground_state": {"method": "r²SCAN", "program": "dft", "energy_above_hull_meV_per_atom": 26, "magnetic_order": "none"}, "notes_on_the_results": {"notes": ["The plasma frequency is 3.16 eV in the ab plane and 3.65 along c, with a root mean square of 3.33. On their own k-mesh, these sums have 0.37 states per eV and atom at the Fermi level.", "The resistivity times λ is 24.1 × 10⁻¹⁶ Ω m² in the ab plane and 19.8 along c, with a harmonic mean of 22.4."]}, "run_times": {"this_property": ["r²SCAN single point with band energies (10 atoms, 245 k-points, bands at 55 k-points): 17 s on 4 vCPUs (AMD EPYC).", "r²SCAN single point with band energies, 6 runs (10 atoms, 245 k-points): from 11 s (bands at 146 k-points) to 23 s (bands at 1,024 k-points) on 16 vCPUs (AMD EPYC), summing to 1.7 min.", "BoltzTraP2, band interpolation and Boltzmann transport, 4 runs (10 atoms, 5 bands): from 4 s (55 irreducible k-points) to 12 s (1,024 irreducible k-points) on 4 vCPUs (AMD EPYC), summing to 28 s.", "Together these used 31 vCPU-minutes."]}}